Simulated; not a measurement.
{"formula": "BaLa2BeO5", "space_group": "P2_1/c", "property": "band gap under pressure", "method": {"name": "r²SCAN, from cells of slightly less and more volume with the shape and atoms relaxed, at 0 K", "program": "dft", "known_error": "In our tests of r²SCAN on nine mostly stiff crystals without moments, the gap's dE/d ln V was on average 1.0 eV from the measured one and its dE/dP 7 meV per GPa, though a soft crystal's error per GPa can be many times that."}, "notes": ["The remaining notes are on the crystal's structure and ground state.", "The gap in r²SCAN is typically 20 to 30% too narrow, by our tests."], "values": {"gap_slope_with_pressure_meV_per_GPa": 12.1, "gap_slope_with_log_volume_eV": -1.44, "least_direct_gap_slope_with_log_volume_eV": -1.44, "hydrostatic_bulk_modulus_GPa": 118}, "structure": {"cell": {"a": 7.508, "b": 6.819, "c": 9.905, "beta": 90.69}, "sites": [["Ba", "4e", 0.0196, 0.0825, 0.3276], ["La", "4e", 0.2539, 0.5915, 0.4774], ["La", "4e", 0.4764, 0.083, 0.3246], ["Be", "4e", 0.259, 0.1922, 0.5969], ["O", "4e", 0.0702, 0.1938, 0.0629], ["O", "4e", 0.2747, 0.5159, 0.011], ["O", "4e", 0.275, 0.1315, 0.766], ["O", "4e", 0.2819, 0.6656, 0.7166], ["O", "4e", 0.4388, 0.1825, 0.0645]], "relaxed_in": "r²SCAN", "starting_structure": "a measured one from the Crystallography Open Database"}, "ground_state": {"method": "r²SCAN", "program": "dft", "energy_above_hull_meV_per_atom": 0, "band_gap_eV": 4.43, "magnetic_order": "none"}, "notes_on_the_results": {"notes": ["With 2% less and more volume (steps of 0.02 in ln V), and the shape and atoms relaxed, the pressure changes by +2.52 and −2.22 GPa, which is a bulk modulus of 118 GPa. Each 1% of volume changes a by 0.14%, b by 0.46% and c by 0.40%, and the angles too.", "The r²SCAN gap changes by +28 meV when squeezed and by −29 meV when stretched, so dE/d ln V is −1.44 eV and dE/dP is 12.1 meV per GPa.", "The gap stays direct, so the least direct gap has nearly the same slope."]}, "run_times": {"this_property": ["r²SCAN relaxation in a fixed cell, 7 runs (36 atoms, 72 k-points): from 22 s (3 steps) to 49 s (4 steps) on 16 vCPUs (AMD EPYC), summing to 4.6 min.", "r²SCAN single point with band energies, 3 runs (36 atoms, 24 k-points, bands at 38 k-points): 18 to 22 s each on 16 vCPUs (AMD EPYC), summing to 61 s.", "Together these used 89 vCPU-minutes."]}}